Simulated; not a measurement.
{"formula": "C8H14O10", "space_group": "P2_1/c", "property": "spin–orbit splittings at the band edges", "method": {"name": "r²SCAN with spin–orbit coupling", "program": "dft", "known_error": "In our tests on 11 semiconductors with no atom heavier than tellurium, r²SCAN's split-off energies were typically 5% under the measured ones (in Carrier and Wei, arXiv:cond-mat/0403409), while its gaps are usually too narrow, and its spin splittings have had only one test against measurement (Sakano et al., arXiv:1205.3005)."}, "notes": ["The bands, and so the gap, were made self-consistent with spin–orbit coupling, with no atom moved.", "The crystal has an inversion, which with time reversal keeps every level twofold, so no band's spins are split.", "Coordinates of k are in the reciprocal axes of the conventional cell.", "The remaining notes are on the crystal's structure and ground state.", "In a crystal of molecules, the gap in r²SCAN+rVV10 was typically 35 to 45% narrower than by G₀W₀ in our tests."], "structure": {"cell": {"a": 7.24, "b": 9.16, "c": 8.535, "beta": 110.24}, "sites": [["C", "4e", 0.0534, 0.077, 0.2192], ["C", "4e", 0.0701, 0.5218, 0.4528], ["C", "4e", 0.2129, 0.6408, 0.5467], ["C", "4e", 0.3535, 0.6869, 0.461], ["H", "4e", 0.1503, 0.0751, 0.9375], ["H", "4e", 0.1343, 0.7369, 0.5664], ["H", "4e", 0.1603, 0.0284, 0.4499], ["H", "4e", 0.2355, 0.1743, 0.6567], ["H", "4e", 0.3036, 0.6023, 0.671], ["H", "4e", 0.3363, 0.0207, 0.7035], ["H", "4e", 0.466, 0.1617, 0.542], ["O", "4e", 0.0697, 0.5151, 0.841], ["O", "4e", 0.1327, 0.1968, 0.2426], ["O", "4e", 0.3053, 0.0977, 0.6184], ["O", "4e", 0.3883, 0.6151, 0.3536], ["O", "4e", 0.4387, 0.6873, 0.0157]], "relaxed_in": "r²SCAN+rVV10", "starting_structure": "a measured one from the Crystallography Open Database"}, "values": {"r²SCAN_gap_without_the_coupling_eV": 5.32, "r²SCAN_gap_with_the_coupling_eV": 5.32, "valence_top_at": "Γ", "conduction_bottom_at": "near k = (0.08, 0.03, −0.47)", "valence_spin_splitting_meV": 0, "valence_spin_splitting_coefficient_α_eV_Å": 0, "conduction_spin_splitting_meV": 0, "conduction_spin_splitting_coefficient_α_eV_Å": 0}, "ground_state": {"method": "r²SCAN+rVV10", "program": "dft", "energy_above_hull_meV_per_atom": 86, "magnetic_order": "none"}, "notes_on_the_results": {"notes": ["Without the coupling, neither edge is a threefold level that lies clear of the other bands, so no split-off energy is given.", "The remaining notes are on the crystal's structure and ground state.", "Its volume ends 9% smaller than in the measured structure from which it began. The calculation leaves out thermal and zero-point expansion."]}, "run_times": {"this_property": ["r²SCAN single point, 2 runs (64 atoms): 8 s (20 k-points) and 40 s (72 k-points) on 16 vCPUs.", "r²SCAN single point with band energies, 3 runs (64 atoms, 20 k-points): from 12 s (bands at 27 k-points) to 57 s (bands at 54 k-points) on 16 vCPUs, summing to 89 s.", "r²SCAN+SOC single point with band energies (64 atoms, 20 k-points, with a search for the band edges over many further k-points): 31 s on 16 vCPUs (AMD EPYC).", "Together these used 45 vCPU-minutes."]}}